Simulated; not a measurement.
{"formula": "C14H10N2O2", "space_group": "P-1", "property": "electric field gradients and quadrupole couplings", "method": {"name": "r²SCAN+rVV10", "program": "dft", "known_error": "In our tests on 74 crystals, 83 quadrupole couplings of various elements lay typically 10% from the measured ones, and within 25% four times in five, though small ones can be far off."}, "notes": ["The gradients are for atoms at rest. Vzz is the tensor's principal value of largest size. A coupling is the size of eQVzz/h, for the isotope's tabulated quadrupole moment Q (Stone, IAEA, INDC(NDS)-0833, 2021). A site's number counts its element's sites in the structure's order.", "Our tests had no ²H, and no ¹⁴N in a molecule. Where water or a CH₃, NH₃ or NH₄ group turns, a measured coupling is an average, and can be far smaller."], "caution": "Some of these results are doubtful; see the notes after them.", "values": {"sites": {"C1": {"Vzz_1e21_V_per_m2": 2.87, "asymmetry": 0.21}, "C2": {"Vzz_1e21_V_per_m2": 3.16, "asymmetry": 0.07}, "C3": {"Vzz_1e21_V_per_m2": -3.01, "asymmetry": 0.09}, "C4": {"Vzz_1e21_V_per_m2": 2.58, "asymmetry": 0.34}, "C5": {"Vzz_1e21_V_per_m2": 1.06, "asymmetry": 0.89}, "C6": {"Vzz_1e21_V_per_m2": -2.52, "asymmetry": 0.36}, "C7": {"Vzz_1e21_V_per_m2": 2.65, "asymmetry": 0.37}, "C8": {"Vzz_1e21_V_per_m2": 0.88, "asymmetry": 0.56}, "C9": {"Vzz_1e21_V_per_m2": -3.73, "asymmetry": 0.05}, "C10": {"Vzz_1e21_V_per_m2": -0.69, "asymmetry": 1.0}, "C11": {"Vzz_1e21_V_per_m2": -3.05, "asymmetry": 0.68}, "C12": {"Vzz_1e21_V_per_m2": -3.49, "asymmetry": 0.28}, "C13": {"Vzz_1e21_V_per_m2": 1.53, "asymmetry": 0.2}, "C14": {"Vzz_1e21_V_per_m2": 3.97, "asymmetry": 0.13}, "H1": {"Vzz_1e21_V_per_m2": 2.85, "asymmetry": 0.05, "isotope": "2H", "quadrupole_coupling_size_MHz": 0.197, "highest_NQR_line_MHz": 0.15}, "H2": {"Vzz_1e21_V_per_m2": 2.8, "asymmetry": 0.11, "isotope": "2H", "quadrupole_coupling_size_MHz": 0.193, "highest_NQR_line_MHz": 0.15}, "H3": {"Vzz_1e21_V_per_m2": 2.64, "asymmetry": 0.03, "isotope": "2H", "quadrupole_coupling_size_MHz": 0.182, "highest_NQR_line_MHz": 0.138}, "H4": {"Vzz_1e21_V_per_m2": 2.87, "asymmetry": 0.05, "isotope": "2H", "quadrupole_coupling_size_MHz": 0.199, "highest_NQR_line_MHz": 0.152}, "H5": {"Vzz_1e21_V_per_m2": 2.86, "asymmetry": 0.07, "isotope": "2H", "quadrupole_coupling_size_MHz": 0.198, "highest_NQR_line_MHz": 0.152}, "H6": {"Vzz_1e21_V_per_m2": 2.78, "asymmetry": 0.03, "isotope": "2H", "quadrupole_coupling_size_MHz": 0.192, "highest_NQR_line_MHz": 0.145}, "H7": {"Vzz_1e21_V_per_m2": 2.77, "asymmetry": 0.02, "isotope": "2H", "quadrupole_coupling_size_MHz": 0.191, "highest_NQR_line_MHz": 0.145}, "H8": {"Vzz_1e21_V_per_m2": 2.71, "asymmetry": 0.04, "isotope": "2H", "quadrupole_coupling_size_MHz": 0.187, "highest_NQR_line_MHz": 0.142}, "H9": {"Vzz_1e21_V_per_m2": 2.8, "asymmetry": 0.03, "isotope": "2H", "quadrupole_coupling_size_MHz": 0.194, "highest_NQR_line_MHz": 0.147}, "H10": {"Vzz_1e21_V_per_m2": 2.81, "asymmetry": 0.05, "isotope": "2H", "quadrupole_coupling_size_MHz": 0.194, "highest_NQR_line_MHz": 0.148}, "O1": {"Vzz_1e21_V_per_m2": -13.8, "asymmetry": 0.18, "isotope": "17O", "quadrupole_coupling_size_MHz": 8.56, "highest_NQR_line_MHz": 2.55}, "O2": {"Vzz_1e21_V_per_m2": 15.7, "asymmetry": 0.28, "isotope": "17O", "quadrupole_coupling_size_MHz": 9.7, "highest_NQR_line_MHz": 2.86}, "N1": {"Vzz_1e21_V_per_m2": -3.04, "asymmetry": 0.12, "Vzz_axis": "at 90° to its shortest bond (to C)", "isotope": "14N", "quadrupole_coupling_size_MHz": 1.5, "highest_NQR_line_MHz": 1.17}, "N2": {"Vzz_1e21_V_per_m2": -7.3, "asymmetry": 0.42, "Vzz_axis": "towards a neighbouring C", "isotope": "14N", "quadrupole_coupling_size_MHz": 3.61, "highest_NQR_line_MHz": 3.09}}}, "structure": {"cell": {"a": 8.011, "b": 8.831, "c": 8.896, "alpha": 120.05, "beta": 100.33, "gamma": 89.68}, "sites": [["C", "2i", 0.0177, 0.2023, 0.306], ["C", "2i", 0.0393, 0.7059, 0.7815], ["C", "2i", 0.0525, 0.9647, 0.7564], ["C", "2i", 0.1679, 0.7845, 0.9313], ["C", "2i", 0.222, 0.3358, 0.9237], ["C", "2i", 0.2397, 0.9535, 0.993], ["C", "2i", 0.2652, 0.2098, 0.9854], ["C", "2i", 0.2944, 0.3016, 0.7624], ["C", "2i", 0.3087, 0.7814, 0.4524], ["C", "2i", 0.3693, 0.0708, 0.1379], ["C", "2i", 0.3819, 0.2246, 0.1258], ["C", "2i", 0.3975, 0.6351, 0.618], ["C", "2i", 0.4143, 0.789, 0.601], ["C", "2i", 0.4705, 0.0653, 0.2778], ["H", "2i", 0.0192, 0.4255, 0.2697], ["H", "2i", 0.0098, 0.0435, 0.6979], ["H", "2i", 0.083, 0.3349, 0.8938], ["H", "2i", 0.1194, 0.2622, 0.422], ["H", "2i", 0.2137, 0.7197, 0.0046], ["H", "2i", 0.2528, 0.1688, 0.65], ["H", "2i", 0.2539, 0.3945, 0.7197], ["H", "2i", 0.2705, 0.467, 0.0358], ["H", "2i", 0.4337, 0.317, 0.7942], ["H", "2i", 0.4595, 0.9532, 0.2953], ["O", "2i", 0.2986, 0.5054, 0.5186], ["O", "2i", 0.4965, 0.3645, 0.2403], ["N", "2i", 0.1795, 0.0413, 0.9034], ["N", "2i", 0.223, 0.7767, 0.3297]], "relaxed_in": "r²SCAN+rVV10", "starting_structure": "a measured one from the Crystallography Open Database"}, "ground_state": {"method": "r²SCAN+rVV10", "program": "dft", "energy_above_hull_meV_per_atom": 248, "magnetic_order": "none"}, "notes_on_the_results": {"notes": ["By Löwdin's projections, N1's p orbital along the axis of Vzz holds 1.40 electrons, and the two across it 1.20 each on average; N2's p orbital along the axis of Vzz holds 1.49 electrons, and the two across it 1.14 each on average. These counts move charge from anions to cations, so they compare only between sites with like neighbours, and to about 0.03 electron. In our tests such counts followed large changes of a gradient, but not always those of about 10%.", "Where the asymmetry is near 1, Vzz's sign and axis say little.", "The remaining notes are on the crystal's structure and ground state.", "Its volume ends 7% smaller than in the measured structure from which it began. The calculation leaves out thermal and zero-point expansion.", "In our tests on crystals of molecules, so narrow a gap in r²SCAN+rVV10 was typically 25 to 40% narrower than HSE06's, which may itself be too narrow."]}, "run_times": {"this_property": ["r²SCAN+rVV10 single point with electric field gradients (56 atoms, 80 k-points): 44 s on 16 vCPUs (Intel Xeon).", "r²SCAN+rVV10 single point (56 atoms, 80 k-points): 69 s on 16 vCPUs (Intel Xeon).", "Together these used 30 vCPU-minutes."]}}